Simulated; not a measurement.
{"formula": "Dy2OS2", "space_group": "Pnma", "property": "point defect", "of": {"defect": "interstitial H"}, "method": {"name": "HSE06 supercell at one k-point, with the atoms held where r²SCAN left them after a search in PBEsol, and corrected for its size", "program": "VASP 6.6.1, with our DFT code for the band gap and the permittivities, and pydefect 0.10.1 for the correction", "known_error": "Hydrogen's levels were 0.09 eV from measured ones on average in eight semiconductors, though in wide gaps it came out deep where a shallow state is also seen."}, "notes": ["Charges from +1 to −1 were calculated, in a supercell of 80 atoms whose images lie 10.1 Å apart. There, at one mean-value k-point, away from Γ, VASP relaxed eleven defect structures with PBEsol, and then, with r²SCAN, the best at each charge that the defect held. A relaxation stops, often at its first step in the second functional, once it is predicted to gain under 4 meV more in the first or 8 meV in the second, and that gain is counted. One that runs out of steps may have up to 50 meV left. The size correction (after Kumagai and Oba) uses a static permittivity of 15.3 to 18.1 by axis.", "Only its likeliest places were calculated, so a lower one may have been missed. Only the nearest neighbours are listed, so longer bonds may be left out.", "The remaining notes are on the crystal's structure and ground state.", "Dy is calculated as trivalent, with its 4f electrons held in the core, so their moment and levels are left out. Its PAW file is pslibrary's, regenerated with an added f projector that was set by agreement with VASP.", "The gap in r²SCAN is usually too narrow, but the 4f levels that are left out, above all Pr's and Tb's, can really lie inside a wide gap, and make the real one narrower still."], "caution": "Some of these results are doubtful; see the notes after them.", "values": {"host_band_gap_eV": 3.13, "stable_charges": [1, -1], "transition_levels": [{"charges": "+1/-1", "above_valence_band_eV": 2.09, "below_conduction_band_eV": 1.04}]}, "structure": {"cell": {"a": 15.536, "b": 3.796, "c": 6.727}, "sites": [["Dy", "4c", 0.0408, 0.25, 0.2054], ["Dy", "4c", 0.1645, 0.25, 0.7557], ["O", "4c", 0.0307, 0.25, 0.8689], ["S", "4c", 0.3187, 0.25, 0.5454], ["S", "4c", 0.4004, 0.25, 0.0133]], "relaxed_in": "r²SCAN", "starting_structure": "a measured one from the Crystallography Open Database"}, "ground_state": {"method": "r²SCAN", "program": "our DFT code", "energy_above_hull_meV_per_atom": 12, "magnetic_order_without_4f_moments": "none"}, "notes_on_the_results": {"notes": ["VASP then ran HSE06 on four of the defect's structures and on the perfect cell, with the atoms held. Those are the states that were stable in r²SCAN or might become so, and the hybrid hasn't tested any other charge. The valence-band top is the perfect cell's highest level, moved by r²SCAN's step from its k-point to the true top, and the gap of 3.1 eV is HSE06's by our DFT code. The 4f electrons of Dy are held in the core, so any band edge, level or trapping that they would bring is left out.", "As the Fermi level rises through the gap, the defect's charge goes from +1 to −1. (+1/−1) lies 2.09 eV above the valence-band top and 1.04 eV below the conduction-band bottom. It takes more than one electron at once (negative U), and there the charge 0 lies 0.85 eV higher.", "Counting from the valence-band top, the study from r²SCAN's energies, in the same gap, has (+1/−1) at 2.03 eV.", "At a charge of +1, it has 1 O at 0.99 Å. At a charge of −1, it has 2 Dy at 2.05 Å.", "HSE06 often makes so wide a gap too narrow, by a few tenths of an eV or, in the widest, by over 2 eV, so levels may lie further from one edge or both than is given, and one just inside the true gap may be missed.", "Another form of this crystal is 3 meV per atom lower, so this one may be unstable to a distortion that this supercell can't hold."]}, "run_times": {"this_property": ["Our DFT code, r²SCAN single point (20 atoms, 24 k-points): 19 s on 4 vCPUs (Intel Xeon).", "Our DFT code, HSE06 single point (20 atoms, 24 k-points): 2.0 min on 16 vCPUs (AMD EPYC).", "Our DFT code, r²SCAN single point with band energies (20 atoms, 64 k-points, bands at 4 k-points): 28 s on 4 vCPUs (Intel Xeon).", "Our DFT code, r²SCAN DFPT Γ-point phonons, permittivity and Born charges with their ground state (20 atoms, 40 k-points, 384-point k-mesh for the field's response in a reduced basis): 12 min on 16 vCPUs (AMD EPYC).", "pydefect, finite-size charge corrections, 18 runs: 1 to 4 s each on 4 vCPUs, summing to 42 s.", "Its runs, timed or not, include those on the perfect crystal, and the semilocal search for the defect's structures."]}}